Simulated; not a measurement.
{"formula": "C5H5N5O", "space_group": "P2_1/c", "property": "band gap", "method": {"name": "HSE06, without phonons or spin–orbit coupling, but for the values that name the coupling", "program": "dft", "known_error": ""}, "notes": ["Coordinates of k are in the reciprocal axes of the conventional cell."], "values": {"band_gap_eV": 3.92, "gap_type": "direct", "valence_top_at": "zone-boundary point k = (0.5, 0, 0)", "conduction_bottom_at": "zone-boundary point k = (0.5, 0, 0)", "least_direct_gap_eV": 3.92, "band_gap_with_spin_orbit_eV": 3.92}, "structure": {"cell": {"a": 3.489, "b": 9.656, "c": 16.269, "beta": 97.06}, "sites": [["C", "4e", 0.0621, 0.1658, 0.2521], ["C", "4e", 0.2101, 0.2168, 0.6406], ["C", "4e", 0.251, 0.0316, 0.1361], ["C", "4e", 0.2881, 0.1618, 0.0993], ["C", "4e", 0.3604, 0.1585, 0.5223], ["H", "4e", 0.07, 0.5501, 0.7423], ["H", "4e", 0.1175, 0.5668, 0.1466], ["H", "4e", 0.1389, 0.7488, 0.1483], ["H", "4e", 0.4201, 0.0996, 0.4688], ["H", "4e", 0.4717, 0.1425, 0.9769], ["O", "4e", 0.3087, 0.5849, 0.6065], ["N", "4e", 0.0458, 0.6587, 0.172], ["N", "4e", 0.1, 0.2115, 0.7171], ["N", "4e", 0.1343, 0.0431, 0.2142], ["N", "4e", 0.2578, 0.1046, 0.5917], ["N", "4e", 0.3826, 0.2027, 0.0234]], "relaxed_in": "r²SCAN+rVV10", "starting_structure": "a measured one from the Crystallography Open Database"}, "ground_state": {"method": "r²SCAN+rVV10", "program": "dft", "energy_above_hull_meV_per_atom": 75, "band_gap_eV": 3.15, "magnetic_order": "none"}, "notes_on_the_results": {"notes": ["Spin–orbit coupling doesn't change the gap in r²SCAN on this structure, and so is taken not to change HSE06's."]}, "run_times": {"this_property": ["HSE06 single point with band energies (64 atoms, 10 k-points, bands at 6 k-points): 36 s on 16 vCPUs (Intel Xeon).", "r²SCAN single point, 2 runs (64 atoms): 9 s (20 k-points) and 23 s (72 k-points) on 16 vCPUs (Intel Xeon).", "r²SCAN single point with band energies, 2 runs (64 atoms, 20 k-points): 9 s (bands at 5 k-points) and 22 s (bands at 53 k-points) on 16 vCPUs (Intel Xeon).", "r²SCAN+SOC single point with band energies (64 atoms, 20 k-points, with a search for the band edges over many further k-points): 33 s on 16 vCPUs (Intel Xeon).", "Together these used 35 vCPU-minutes.", "Of these, the runs added for a study of the band edges with spin–orbit coupling (methods run: r²SCAN, r²SCAN+SOC) used 26 vCPU-minutes.", "A calculation may also rest on runs that weren't added for it."]}}